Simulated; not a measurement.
{"formula": "Co4Ni8Cu", "space_group": "C2/m", "property": "relaxed structure and formation energy", "method": {"name": "r²SCAN", "program": "dft", "known_error": "On magnetic metals in our tests, it missed measured formation enthalpies by 0.08 eV per atom and volumes by 2% on average. Its competing phases and elements may have used any of our builds. Put on one zero, their energies agreed within 0.13 meV per atom in nine of ten, but about one magnetic run in fifty ended in another state."}, "notes": ["A learned potential took the relaxation's first steps, and DFT finished it. No distortion of lower symmetry was looked for, except any that an order of spins or orbitals brings, so the crystal may be unstable against one.", "The hull is built from a list of measured and predicted phases of these elements, in the same method. Most of those were relaxed by a learned potential and then loosely by DFT, which in a few left the potential's cell as it was.", "In our tests the cohesive energies of 22 transition metals missed by 0.4 eV per atom on average, and a compound carries its elements' errors in proportion.", "The states at the Fermi level are averaged over about 0.1 eV.", "A label such as Co1 counts that element's sites, in the structure's order.", "The formation energy is relative to ferromagnetic fcc Co (lower in r²SCAN than its usual form), ferromagnetic fcc Ni and fcc Cu.", "Our list of phases has no other structure of this formula, so none was compared.", "r²SCAN puts the magnetic metals Cr, Fe and Co too low in energy beside many of their compounds, so one that has been made can seem unstable, most of all where that element is among its competing phases. In our tests, the formation energies of CoSb, Co₂P, Zr₂Co, HfCo₂, FeGe, FeSi and Cr₃Si lay about 0.1 to 0.2 eV per atom above measured ones, but those of Pt's alloys with Cr or Fe (CrPt₃, FePt, FePt₃ and Fe₃Pt) lay about as far below.", "r²SCAN can give a metal moments that are too large, or that the real one lacks, and can choose the wrong order."], "structure": {"cell": {"a": 7.664, "b": 3.544, "c": 10.244, "beta": 92.27}, "sites": [["Co", "4i", 0.1549, 0, 0.5367], ["Co", "4i", 0.3825, 0, 0.8434], ["Ni", "4i", 0.0768, 0, 0.7677], ["Ni", "4i", 0.2316, 0, 0.3089], ["Ni", "4i", 0.3079, 0, 0.0785], ["Ni", "4i", 0.4612, 0, 0.6156], ["Cu", "2a", 0, 0, 0]], "relaxed_in": "r²SCAN", "before_relaxation": {"source": "a calculated one from the Alexandria database", "space_group": "C2/m", "cell": {"a": 7.869, "b": 3.526, "c": 10.291, "beta": 94.07}, "sites": [["Co", "4i", 0.1542, 0, 0.5373], ["Co", "4i", 0.382, 0, 0.843], ["Ni", "4i", 0.0774, 0, 0.7679], ["Ni", "4i", 0.23, 0, 0.3086], ["Ni", "4i", 0.3079, 0, 0.0778], ["Ni", "4i", 0.4605, 0, 0.6149], ["Cu", "2a", 0, 0, 0]]}}, "values": {"formation_energy_eV_per_atom": 0.024, "energy_above_hull_meV_per_atom": 39, "cohesive_energy_eV_per_atom": 4.59, "band_gap_eV": 0.0, "states_at_fermi_level_per_eV_per_atom": 0.89, "unenhanced_sommerfeld_coefficient_mJ_per_K2_per_mol_of_atoms": 2.1, "density_g_per_cm3": 9.18, "volume_Å3_per_atom": 10.69, "magnetic_order": "ferromagnetic", "kind_of_order_is_decided_in_this_method": true, "net_moment_μB_per_formula_unit": 13.43, "dimensions_of_bonding": 3, "is_polar": false, "nearest_neighbours_Å": {"Co–Ni": 2.43, "Ni–Cu": 2.46}, "neighbours": {"Co1": "9 Ni at 2.43 to 2.51 Å and 3 Co (2 at 2.43 and 1 at 2.46 Å) [cuboctahedron]", "Co2": "10 Ni at 2.43 to 2.50 Å and 2 Cu at 2.53 Å [cuboctahedron]", "Ni1": "4 Co (1 at 2.44 and 3 at 2.46 Å), 7 Ni at 2.45 to 2.51 Å and 1 Cu at 2.47 Å [cuboctahedron]", "Ni2": "5 Co (1 at 2.43, 2 at 2.50 and 2 at 2.51 Å) and 7 Ni (6 at 2.45 and 1 at 2.46 Å) [cuboctahedron]", "Ni3": "4 Co (2 at 2.45, 1 at 2.47 and 1 at 2.50 Å), 5 Ni (1 at 2.45, 2 at 2.51 and 2 at 2.53 Å) and 3 Cu at 2.46 Å [cuboctahedron]", "Ni4": "6 Co at 2.43 to 2.50 Å and 6 Ni (3 at 2.45, 1 at 2.47 and 2 at 2.50 Å) [cuboctahedron]", "Cu": "8 Ni (6 at 2.46 and 2 at 2.47 Å) and 4 Co at 2.53 Å [cuboctahedron]"}, "shortest_distances_of_other_pairs_Å": {"Cu–Cu": 3.54}, "lowest_mixture_of_other_formulas": [{"formula": "CoNi", "space_group": "Pmma", "share_of_atoms": 0.527, "formation_energy_eV_per_atom": -0.024, "structure_is_from": "our own calculations"}, {"formula": "CoNi8", "space_group": "I4/mmm", "share_of_atoms": 0.396, "formation_energy_eV_per_atom": -0.007, "structure_is_from": "Alexandria"}, {"formula": "Cu", "share_of_atoms": 0.077}], "energy_above_that_mixture_meV_per_atom": 39}, "run_times": {"relaxation_and_ground_state": ["The learned potential PET-OMat, first guess at the structure, which DFT may not use (13 atoms): 7 s on 4 vCPUs (AMD EPYC).", "r²SCAN single point, 2 runs (13 atoms): 41 s (300 k-points, light settings) and 59 s (80 k-points, spin-polarised) on 4 vCPUs (Intel Xeon).", "r²SCAN single point, 50 runs (spin-polarised): from 21 s (13 atoms, 300 k-points, light settings) to 3.6 min (26 atoms, 200 k-points, light settings) on 16 vCPUs (Intel Xeon), summing to 68 min.", "r²SCAN relaxation, 5 runs (spin-polarised): from 59 s (13 atoms, 288 k-points, 6 steps) to 3.7 min (26 atoms, 150 k-points, 5 steps) on 16 vCPUs (Intel Xeon), summing to 11 min.", "r²SCAN single point, 2 runs (13 atoms, 300 k-points, spin-polarised, light settings): 4.3 to 8.1 min each on 16 vCPUs (Intel Xeon).", "r²SCAN single point with band energies, 2 runs (13 atoms, 768 k-points, bands at 223 k-points, spin-polarised): 77 to 86 s each on 16 vCPUs (Intel Xeon).", "Together these used 25 vCPU-hours."]}}